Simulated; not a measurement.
{"material": "CoAl(110) on B-ended ScB₂(0001) (aluminium diboride structure)", "family": "metal films on borides", "design": {"metal": "CoAl(110)", "substrate": "ScB2(0001):B"}, "interface": "CoAl(110) on B-ended ScB₂(0001) (aluminium diboride structure)", "metal_structure": "caesium chloride", "model": "A clean film on a clean face, at 0 K. It is strained to a common cell with at least six of its atoms to a layer, and never to a smaller one or a multiple of that, even where the two lattices match, so it usually meets the face at many different sites. The work of adhesion is the work to part them, or twice the metal's surface energy if that is less. The contact angle follows from it by the Young–Dupré equation.", "method": "r²SCAN+rVV10 with PAW at 450 eV, in the DFT code. The learned potential PET-MAD searched for the face's reconstruction and the film's placing, and DFT relaxed the lowest that it found, with the ceramic's lower half held and the film's outer layers rigid. There is no dipole correction. Each material's crystal and surface energy, and an insulator's band edges, were calculated once beforehand, and aren't among this design's timed runs.", "check_against_measurements": {"summary": "The work of adhesion was compared with published wetting, mostly read at second hand (Samsonov 1973, Passerone 2006 and 2007, and others). Nearly all is of liquid drops, whose works were divided by 0.78, the median ratio of the liquids' measured tensions to the calculated surface energies. On 18 pairs, changes were 1.21 J/m² off, against 1.36 for predicting none. All 18 were calculated to wet fully, though 13 were measured at over 90°, perhaps on oxidised faces. Each value is then twice the metal's surface energy, whatever the substrate. With one disputed pair, Cu on TiB₂, the method is no better than predicting no change. The height is unchecked. Those pairs are all on TiB₂, ZrB₂ and HfB₂, so the other borides are unchecked, as are films of Sb, Bi and compounds.", "properties": {"work of adhesion": {"bar": "missed, with an error in a change of 1.21 J/m² where at most 0.45 was allowed, and 55% of signs right where 80% were needed", "least_change_taken_as_resolved": "1.3 J/m²"}}}, "warnings": ["This face's ending names its highest atoms, or an ionic crystal's highest cation, which needn't make up its whole outer plane.", "The film is perfectly ordered, and none of its elements is let gather at a face. Its contact angle is only formal."], "work_of_adhesion_J_per_m2": 4.78, "work_to_part_J_per_m2": 4.78, "work_to_part_before_sides_relax_J_per_m2": 5.18, "work_to_part_by_PET_MAD_J_per_m2": 4.35, "contact_angle_degrees": 38, "metal_surface_energy_J_per_m2": 2.67, "ceramic_surface_energy_mean_of_both_faces_J_per_m2": 3.67, "first_layer_above_highest_ceramic_atom_angstrom": 1.82, "first_layer_to_nearest_ceramic_atom": {"Al–B": {"least_angstrom": 2.22, "mean_angstrom": 2.25}, "Al–Sc": {"least_angstrom": 3.51, "mean_angstrom": 3.65}, "Co–B": {"least_angstrom": 2.01, "mean_angstrom": 2.07}, "Co–Sc": {"least_angstrom": 3.82, "mean_angstrom": 3.91}}, "in_the_top_angstrom_of_a_cell_of_the_bare_face": "2 B", "area_angstrom2": 42.7, "film_principal_strains": [-0.0152, -0.0351], "angle_as_laid_between_film_shortest_in_plane_bond_and_face_shortest_repeat_degrees": 25.3, "k_mesh": [5, 3, 1], "crystals": ["ScB₂ is indexed in P6/mmm, with a = 3.139 Å, c = 3.518 Å, as DFT relaxed it. It started from the Crystallography Open Database's entry 1510831, which PET-MAD relaxed first.", "CoAl is indexed in Pm-3m, with a = 2.818 Å, as DFT relaxed it. It started from the Materials Project's entry mp-284, which PET-MAD relaxed first."], "structure_relaxed_by_PET_MAD": {"cell_angstrom": [[4.709, 2.719, 0.0], [-6.279, 5.438, 0.0], [0.0, 0.0, 27.696]], "elements": ["B", "B", "B", "B", "B", "B", "B", "B", "B", "B", "Sc", "Sc", "Sc", "Sc", "Sc", "B", "B", "B", "B", "B", "B", "B", "B", "B", "B", "Sc", "Sc", "Sc", "Sc", "Sc", "B", "B", "B", "B", "B", "B", "B", "B", "B", "B", "Sc", "Sc", "Sc", "Sc", "Sc", "Al", "Al", "Al", "Al", "Co", "Co", "Co", "Co", "Al", "Al", "Al", "Al", "Co", "Co", "Co", "Co", "Al", "Al", "Al", "Al", "Co", "Co", "Co", "Co", "Al", "Al", "Al", "Al", "Co", "Co", "Co", "Co"], "positions_angstrom": [[-3.164, 3.611, 14.357], [3.173, 3.527, 14.302], [-0.02, 3.607, 14.356], [-1.634, 6.416, 14.3], [1.592, 0.916, 14.144], [-1.546, 4.546, 14.357], [0.067, 1.737, 14.302], [1.593, 4.54, 14.356], [-4.739, 4.624, 14.3], [3.121, 1.799, 14.142], [-3.119, 5.403, 12.555], [-1.559, 2.701, 12.586], [-0.009, 5.456, 12.584], [0.001, -0.0, 12.478], [1.55, 2.754, 12.555], [-3.136, 3.616, 10.775], [3.136, 3.627, 10.766], [-0.003, 3.626, 10.775], [-1.566, 6.335, 10.766], [1.577, 0.907, 10.76], [-1.564, 4.525, 10.775], [-0.001, 1.816, 10.767], [1.569, 4.535, 10.775], [-4.704, 4.525, 10.766], [3.134, 1.807, 10.761], [-3.139, 5.438, 9.002], [-1.57, 2.719, 9.002], [0.0, 5.438, 9.002], [0.0, 0.0, 9.002], [1.57, 2.719, 9.002], [-3.139, 3.625, 7.219], [3.14, 3.625, 7.219], [0.0, 3.625, 7.219], [-1.569, 6.344, 7.219], [1.57, 0.907, 7.219], [-1.57, 4.531, 7.218], [-0.001, 1.812, 7.218], [1.569, 4.531, 7.218], [-4.71, 4.531, 7.218], [3.139, 1.812, 7.218], [-3.139, 5.437, 5.5], [-1.57, 2.718, 5.5], [0.0, 5.437, 5.5], [-1.57, 8.156, 5.5], [1.57, 2.718, 5.5], [3.699, 4.465, 16.228], [1.759, 7.828, 16.039], [6.093, 5.757, 16.034], [4.152, 9.118, 16.225], [5.86, 3.379, 16.109], [3.926, 6.793, 16.294], [8.268, 4.769, 16.11], [1.57, 5.434, 16.294], [4.709, 2.713, 18.194], [2.748, 6.111, 18.228], [7.064, 4.073, 18.14], [5.102, 7.471, 18.228], [4.925, 5.088, 18.191], [2.925, 8.497, 18.19], [7.256, 6.433, 18.191], [0.594, 7.151, 18.191], [3.728, 4.412, 20.204], [1.766, 7.81, 20.204], [6.083, 5.771, 20.204], [4.121, 9.17, 20.204], [5.887, 3.392, 20.204], [3.925, 6.791, 20.204], [8.241, 4.752, 20.204], [1.57, 5.431, 20.204], [4.709, 2.712, 22.196], [2.747, 6.111, 22.196], [7.064, 4.072, 22.196], [5.102, 7.47, 22.196], [4.906, 5.091, 22.196], [2.944, 8.49, 22.196], [7.26, 6.451, 22.196], [0.589, 7.13, 22.196]]}, "structure_relaxed_by_DFT": {"cell_angstrom": [[4.709, 2.719, 0.0], [-6.279, 5.438, 0.0], [0.0, 0.0, 27.696]], "elements": ["B", "B", "B", "B", "B", "B", "B", "B", "B", "B", "Sc", "Sc", "Sc", "Sc", "Sc", "B", "B", "B", "B", "B", "B", "B", "B", "B", "B", "Sc", "Sc", "Sc", "Sc", "Sc", "B", "B", "B", "B", "B", "B", "B", "B", "B", "B", "Sc", "Sc", "Sc", "Sc", "Sc", "Al", "Al", "Al", "Al", "Co", "Co", "Co", "Co", "Al", "Al", "Al", "Al", "Co", "Co", "Co", "Co", "Al", "Al", "Al", "Al", "Co", "Co", "Co", "Co", "Al", "Al", "Al", "Al", "Co", "Co", "Co", "Co"], "positions_angstrom": [[-3.155, 3.617, 14.289], [3.158, 3.541, 14.242], [-0.014, 3.614, 14.288], [-1.632, 6.401, 14.242], [1.585, 0.914, 14.091], [-1.556, 4.54, 14.289], [0.062, 1.753, 14.242], [1.585, 4.537, 14.288], [-4.729, 4.614, 14.242], [3.123, 1.802, 14.093], [-3.12, 5.402, 12.52], [-1.563, 2.704, 12.555], [-0.008, 5.45, 12.555], [-0.001, -0.001, 12.453], [1.55, 2.752, 12.52], [-3.137, 3.62, 10.767], [3.135, 3.628, 10.754], [-0.004, 3.63, 10.767], [-1.57, 6.338, 10.754], [1.571, 0.907, 10.752], [-1.567, 4.526, 10.767], [-0.001, 1.817, 10.754], [1.567, 4.536, 10.767], [-4.705, 4.528, 10.754], [3.137, 1.811, 10.752], [-3.139, 5.438, 9.002], [-1.57, 2.719, 9.002], [0.0, 5.438, 9.002], [0.0, 0.0, 9.002], [1.57, 2.719, 9.002], [-3.139, 3.625, 7.219], [3.14, 3.625, 7.219], [0.0, 3.625, 7.219], [-1.569, 6.344, 7.219], [1.57, 0.907, 7.219], [-1.57, 4.531, 7.218], [-0.001, 1.812, 7.218], [1.569, 4.531, 7.218], [-4.71, 4.531, 7.218], [3.139, 1.812, 7.218], [-3.139, 5.437, 5.5], [-1.57, 2.718, 5.5], [0.0, 5.437, 5.5], [-1.57, 8.156, 5.5], [1.57, 2.718, 5.5], [3.703, 4.463, 16.186], [1.767, 7.816, 16.016], [6.085, 5.774, 16.014], [4.149, 9.126, 16.185], [5.862, 3.381, 16.036], [3.926, 6.795, 16.218], [8.268, 4.771, 16.037], [1.571, 5.436, 16.218], [4.711, 2.716, 18.13], [2.748, 6.116, 18.165], [7.065, 4.076, 18.085], [5.104, 7.473, 18.165], [4.925, 5.088, 18.139], [2.927, 8.502, 18.139], [7.259, 6.435, 18.139], [0.593, 7.154, 18.139], [3.73, 4.415, 20.158], [1.768, 7.814, 20.158], [6.084, 5.775, 20.158], [4.122, 9.173, 20.158], [5.888, 3.396, 20.158], [3.926, 6.794, 20.158], [8.243, 4.755, 20.158], [1.571, 5.435, 20.158], [4.711, 2.716, 22.15], [2.749, 6.114, 22.15], [7.065, 4.075, 22.15], [5.103, 7.474, 22.15], [4.907, 5.095, 22.15], [2.945, 8.493, 22.15], [7.262, 6.454, 22.15], [0.59, 7.134, 22.15]]}, "run_times": ["search of a film's placings with PET-MAD (77 atoms): 36 s on 16 vCPUs (Intel Xeon).", "r²SCAN+rVV10 relaxation of a slab, 5 runs (32 to 77 atoms): 39 to 147 s each on 16 vCPUs (AMD EPYC, Intel Xeon)."]}